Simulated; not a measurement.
{"formula": "C5H4CoNO3P", "space_group": "P2_1/c", "property": "orbital make-up of the electronic states", "method": {"name": "r²SCAN+rVV10, with Löwdin's projections of the states", "program": "our DFT code", "known_error": "In our tests on 61 crystals, our DFT code and VASP agreed within 0.05 eV on a centre and 1 point on a share nine times in ten, but another choice of orbitals often changes a share by 10 to 60% of itself, and typically moves a centre by 0.1 eV, or by 0.3 for an early metal's d and 0.7 for a metal's p."}, "notes": ["Our DFT code projects the states on free atoms' orbitals, made orthogonal by Löwdin's method, and our own script averages over energy, so counts and shares are approximate.", "A shell's centre is the mean energy of the middle 80% of its filled states, over all its element's atoms, and its marks are the means around their 10% and 90% points. Its count includes its share of the bonds, so a formally empty shell has one too.", "What a shell has below the lowest energy that is counted, as in the 2s bands of N, O and F, is left out, so its count can be short.", "Energies are from the valence-band top, and states are counted down to −12 eV. A shell may have gaps between its marks, so its centre is a mean and needn't be a level. Weight in a distant band can pull a mark far out, and the centre too.", "The shares of the highest filled and the lowest empty state are means over any states that are degenerate with them. Those within 0.3 eV can differ, since a flatter band nearby can outweigh that state.", "The rest of the states lies in shells that aren't named, such as most elements' outer s, or in no orbital, as between the atoms. Most metals' empty p shells aren't projected on, so their neighbours' counts and shares take in part of that weight.", "The remaining notes are on the crystal's structure and ground state.", "Without a U, the gap in r²SCAN+rVV10 of a compound with moments on an open d shell can be several times too narrow.", "r²SCAN+rVV10 can choose the wrong magnetic order, or give one to a crystal that really has none."], "caution": "The crystal's structure or ground state is in some doubt; see the notes after the results.", "values": {"filled_shells": {"N 2p": {"electrons_per_atom": 3.2, "centre_eV": -5.43, "lower_mark_eV": -8.5, "upper_mark_eV": -2.5}, "H 1s": {"electrons_per_atom": 0.6, "centre_eV": -6.66, "lower_mark_eV": -9.4, "upper_mark_eV": -4.1}, "Co 3d": {"electrons_per_atom": 7.2, "centre_eV": -1.99, "lower_mark_eV": -5.3, "upper_mark_eV": -0.1}, "C 2p": {"electrons_per_atom": 2.6, "centre_eV": -5.58, "lower_mark_eV": -9.0, "upper_mark_eV": -2.4}, "P 3p": {"electrons_per_atom": 1.2, "centre_eV": -6.56, "lower_mark_eV": -8.1, "upper_mark_eV": -4.0}, "O 2p": {"electrons_per_atom": 5.1, "centre_eV": -4.35, "lower_mark_eV": -7.6, "upper_mark_eV": -1.9}}, "shares_within_0.3_eV_of_the_valence_band_top_percent": {"Co 3d": 86, "O 2p": 10, "C 2p": 2, "the rest": 1}, "shares_within_0.3_eV_of_the_conduction_band_bottom_percent": {"C 2p": 44, "Co 3d": 36, "N 2p": 9, "O 2p": 3, "P 3p": 2, "the rest": 6}, "shares_of_the_highest_filled_state_percent": {"Co 3d": 85, "O 2p": 12, "C 2p": 1, "the rest": 1}, "shares_of_the_lowest_empty_state_percent": {"C 2p": 49, "Co 3d": 30, "N 2p": 8, "P 3p": 3, "O 2p": 3, "the rest": 7}, "other_spins_edge_below_the_valence_band_top_eV": 0.07, "other_spins_edge_above_the_conduction_band_bottom_eV": 0.13, "top_and_bottom_have_opposite_spins": false}, "structure": {"cell": {"a": 5.095, "b": 14.837, "c": 9.504, "beta": 118.65}, "sites": [["N", "4e", 0.2211, 0.1019, 0.1509], ["H", "4e", 0.0263, 0.5533, 0.0895], ["H", "4e", -0.0025, 0.1769, 0.2441], ["H", "4e", 0.1684, 0.6, 0.8928], ["H", "4e", 0.434, 0.0174, 0.0675], ["Co", "4e", 0.2125, 0.2031, 0.0084], ["C", "4e", 0.0763, 0.041, 0.3357], ["C", "4e", 0.0932, 0.1115, 0.2448], ["C", "4e", 0.1885, 0.5428, 0.8272], ["C", "4e", 0.3218, 0.5534, 0.7294], ["C", "4e", 0.3342, 0.0212, 0.1451], ["P", "4e", 0.4553, 0.6626, 0.7066], ["O", "4e", 0.1935, 0.7277, 0.6586], ["O", "4e", 0.2854, 0.1875, 0.6299], ["O", "4e", 0.4523, 0.1504, 0.9229]], "relaxed_in": "r²SCAN+rVV10", "starting_structure": "a measured one from the Crystallography Open Database"}, "ground_state": {"method": "r²SCAN+rVV10", "program": "our DFT code", "energy_above_hull_meV_per_atom": 198, "magnetic_order": "ferrimagnetic", "kind_of_order_is_decided_in_this_method": false}, "notes_on_the_results": {"notes": ["The remaining notes are on the crystal's structure and ground state.", "The magnetic order is undecided, since the lowest states are too close to rank with confidence.", "The gap depends on the order: in r²SCAN+rVV10 and on the same k-points, another state, with opposed spins and no net moment, has a gap that is 0.19 eV wider."]}, "run_times": {"this_property": ["Our DFT code, r²SCAN+rVV10 single point with density of states (60 atoms, 45 k-points, 308-point k-mesh for the density of states, spin-polarised): 13 min on 16 vCPUs (AMD EPYC)."]}}